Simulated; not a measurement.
{"formula": "BaPd2SnS4", "space_group": "C2", "property": "orbital make-up of the electronic states", "method": {"name": "r²SCAN, with Löwdin's projections of the states", "program": "our DFT code", "known_error": "In our tests on 61 crystals, our DFT code and VASP agreed within 0.05 eV on a centre and 1 point on a share nine times in ten, but another choice of orbitals often changes a share by 10 to 60% of itself, and typically moves a centre by 0.1 eV, or by 0.3 for an early metal's d and 0.7 for a metal's p."}, "notes": ["Our DFT code projects the states on free atoms' orbitals, made orthogonal by Löwdin's method, and our own script averages over energy, so counts and shares are approximate.", "A shell's centre is the mean energy of the middle 80% of its filled states, over all its element's atoms, and its marks are the means around their 10% and 90% points. Its count includes its share of the bonds, so a formally empty shell has one too.", "Energies are from the valence-band top, and states are counted down to −12 eV, or −17 for Ba 5p, Sn 5s, Sn 5p and S 3p. A shell may have gaps between its marks, so its centre is a mean and needn't be a level. Weight in a distant band can pull a mark far out, and the centre too.", "The shares of the highest filled and the lowest empty state are means over any states that are degenerate with them. Those within 0.3 eV can differ, since a flatter band nearby can outweigh that state.", "The rest of the states lies in shells that aren't named, such as most elements' outer s, or in no orbital, as between the atoms. Most metals' empty p shells aren't projected on, so their neighbours' counts and shares take in part of that weight.", "The empty d shell of Ba is projected on for the shares, and not for the counts.", "The d shell of Ba is wide enough to take in part of the neighbours' states, so its weight in the filled states can be too high.", "These states are calculated without spin–orbit coupling, which would split Ba 5p and Sn 5p."], "structure": {"cell": {"a": 11.508, "b": 5.301, "c": 8.024, "beta": 131.22}, "sites": [["Ba", "2a", 0, 0, 0], ["Pd", "4c", 0.1499, 0.8403, 0.5613], ["Sn", "2b", 0, 0.4112, 0.5], ["S", "4c", 0.1198, 0.5213, 0.3249], ["S", "4c", 0.1815, 0.1311, 0.8094]], "relaxed_in": "r²SCAN", "starting_structure": "a calculated one from the Alexandria database"}, "values": {"filled_shells": {"Ba 5p": {"electrons_per_atom": 6.0, "centre_eV": -12.63, "lower_mark_eV": -13.3, "upper_mark_eV": -12.1}, "Pd 4d": {"electrons_per_atom": 9.0, "centre_eV": -2.58, "lower_mark_eV": -4.6, "upper_mark_eV": -1.0}, "Sn 5s": {"electrons_per_atom": 1.3, "centre_eV": -7.86, "lower_mark_eV": -13.5, "upper_mark_eV": -2.9}, "Sn 5p": {"electrons_per_atom": 2.1, "centre_eV": null, "lower_mark_eV": null, "upper_mark_eV": -1.3}, "S 3p": {"electrons_per_atom": 4.7, "centre_eV": -2.66, "lower_mark_eV": -5.3, "upper_mark_eV": -0.5}}, "shares_within_0.3_eV_of_the_valence_band_top_percent": {"S 3p": 70, "Pd 4d": 17, "Sn 5p": 4, "Ba 5d": 3, "Sn 5s": 1, "the rest": 5}, "shares_within_0.3_eV_of_the_conduction_band_bottom_percent": {"S 3p": 46, "Pd 4d": 33, "Sn 5p": 5, "Ba 5d": 4, "Sn 5s": 1, "the rest": 11}, "shares_of_the_highest_filled_state_percent": {"S 3p": 65, "Pd 4d": 21, "Sn 5p": 5, "Ba 5d": 1, "Sn 5s": 1, "the rest": 7}, "shares_of_the_lowest_empty_state_percent": {"S 3p": 38, "Pd 4d": 34, "Sn 5p": 7, "Ba 5d": 4, "Sn 5s": 1, "the rest": 15}}, "ground_state": {"method": "r²SCAN", "program": "our DFT code", "energy_above_hull_meV_per_atom": 105, "magnetic_order": "none"}, "notes_on_the_results": {"notes": ["Part of Sn 5p lies far down, among the s bands, which pull its lower mark down to −12.9 eV, and can pull its centre too, which comes out at −5.19 eV, so neither is given as a value.", "The highest energy at which Ba 5p holds most of the states is −12.41 eV, with no empty range between that and the next filled states.", "The remaining notes are on the crystal's structure and ground state.", "At its size, the gap in r²SCAN is typically 20 to 40% too narrow, by our tests, and can be under half the real one."]}, "run_times": {"this_property": ["Our DFT code, r²SCAN single point with density of states, 2 runs (8 atoms, 7×7×7 k-mesh, 12×12×12 k-mesh for the density of states): 43 to 59 s each on 16 vCPUs (AMD EPYC).", "Of these, the runs added for the analysis of the shells (methods run: r²SCAN) used 16 vCPU-minutes.", "Of these, the runs added for the analysis of the band edges (methods run: r²SCAN) used 11 vCPU-minutes.", "A calculation may also rest on runs that weren't added for it."]}}